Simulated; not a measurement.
{"step": "CH3CH* → CH2CH* + H*", "face": "Rh(100)", "about": "Part of a network of reactions for the thermal atomic layer deposition of Rh on itself. The slab was cut from the crystal at rev-vdW-DF2's lattice (a = 3.811 Å), and is 7.6 Å thick, with its lowest 60% of atoms held. In rev-vdW-DF2 its surface energy is 14% above that of the lowest face that was tried, (111). In rev-vdW-DF2's tests of this slab with Cl, CO and an adatom, a finer k-mesh than the energies' moved an energy of adsorption by up to 0.01 eV (0.6%), a wider cell (where the site was the same) by 0.007 eV (0.4%), and more held layers by 0.02 eV (1.1%), where the percentages are of those energies' mean size.", "method": "Plane-wave PAW DFT in our DFT code. rev-vdW-DF2 made the structures and vibrations, from starts that learned potentials proposed, and r²SCAN+rVV10, optB88-vdW and RPBE are single points on those structures. optB88-vdW is close kin to rev-vdW-DF2, so their agreement shows little, and RPBE has no dispersion, so it binds large fragments too weakly. A star marks what is adsorbed. Each fragment is alone in its cell on a clean face, where a film that grows is crowded and rough. Energies are electronic, with no zero-point energy unless they say so. The slab is Rh80, with its lowest 48 atoms held, in a cell of 1.16 nm² by 25 Å, with a dipole correction. Its k-mesh is 2×2 shifted for structures and 3×3 for energies, which are extrapolated from a Gaussian smearing of 0.2 eV. Each energy had a search for lower electronic states. rev-vdW-DF2's also tested for a magnet, and the other methods have spin only where it found one. Wavenumbers are with the slab held still, so by the reduced mass the stretch of a bond to one of its atoms is too low, by up to about half where that atom is much the lighter. Reactants and products are each at their lowest found, and apart, from runs that aren't among those timed here. Atoms count as bonded within 1.22 times the sum of their covalent radii plus 0.1 Å, and hollows of different stacking aren't told apart.", "search": "The learned potential PET-MAD began 18 scans and 40 guesses with the bonds half made, and refined the lowest, which it also tried at 24 other places. Another learned potential climbed from 32 copies of the lowest tops. DFT tried 3 of the lowest paths, and a lower one may exist. Moves between sites and conformers are taken to be faster than the step. One calculator jumped between all these structures, which is the likely cause of any warning on its trajectory's energy.", "known_errors": ["Against 15 barriers of small molecules on Ru, Rh, Ir and NiAl, derived from measurements (three are those of functionals that match molecular beams, one of them RPBE), the mean absolute error was 0.41 eV (46% of the mean size) in rev-vdW-DF2, 0.50 (55%) in r²SCAN+rVV10, 0.35 (39%) in optB88-vdW and 0.16 (18%) in RPBE. On average rev-vdW-DF2 put the 7 from the gas 0.56 eV (77%) too low, the 5 splittings on the surface 0.29 eV (31%) too low and the 3 recombinations 0.28 eV (22%) too high. In rev-vdW-DF2, 29 differences between them of over 0.2 eV (0.87 on average) were 58% off, and 86% had the right sign. So rev-vdW-DF2 missed our pass mark (0.2 eV and 25%, with differences under 50% off and 85% right in sign). RPBE met it. Trends between faces are barely tested. No measured case had a halogen, a precursor or a large ligand, or was on Mo or a silicide.", "A random 162 steps were searched again on PET-MAD alone, about three times as hard and from another seed. In rev-vdW-DF2 its top was over 0.1 eV lower (about 14% of a typical barrier) in 24, and that much higher in 11. Only 10 of the lower ones were converged saddles that lead to the products, and those were at most 0.5 eV lower.", "As a test of the program alone, VASP made r²SCAN+rVV10 single points on the same structures for 1099 steps of smaller fragments without spin. Its barriers differed from our DFT code's by a mean 0.004 eV (0.6% of their mean size), and by at most 0.03."], "outcome": "The top is a saddle that was converged on DFT's forces, with a negative curvature along its mode. DFT relaxations from its two sides gave the structures before and after it. Those could stop at 0.05 eV/Å, so either may be a shelf and no true minimum.", "top_above_the_reactants_eV": {"rev-vdW-DF2": 0.49, "r²SCAN+rVV10": 0.49, "optB88-vdW": 0.5, "RPBE": 0.6, "range": "0.11 eV, 21% of their mean size (0.01 eV without RPBE)"}, "reaction_energy_eV": {"rev-vdW-DF2": -0.31, "r²SCAN+rVV10": -0.37, "optB88-vdW": -0.27, "RPBE": -0.08, "range": "0.29 eV, 113% of their mean size (0.10 eV without RPBE)", "signs": "agree"}, "rates": {"about": "By transition-state theory, at kT/h over the highest in free energy of the top and the two sides, with no tunnelling, diffusion or count of equivalent paths. Where two fragments meet, a constant is per site, and is to be multiplied by both coverages. The adsorbate's atoms vibrate harmonically on a rigid slab, with imaginary modes and those under 50 cm⁻¹ raised to that, which understates the entropy of what is loosely bound.", "°C": [200, 300, 400], "forward": {"rev-vdW-DF2_zero_point_change_to_the_top_eV": -0.08, "rev-vdW-DF2_prefactor_over_the_top_at_300_°C_per_s": "2.8e+12", "log10_rate_constant_per_s": {"rev-vdW-DF2": [8.0, 8.8, 9.4], "r²SCAN+rVV10": [8.1, 8.9, 9.4], "optB88-vdW": [8.0, 8.8, 9.4], "RPBE": [6.9, 7.9, 8.6], "range": [1.2, 1.0, 0.8], "range_without_RPBE": [0.1, 0.1, 0.0]}}, "backward": {"rev-vdW-DF2_zero_point_change_to_the_top_eV": 0.06, "rev-vdW-DF2_prefactor_over_the_top_at_300_°C_per_s": "1.6e+13", "log10_rate_constant_per_s": {"rev-vdW-DF2": [3.9, 5.6, 6.7], "r²SCAN+rVV10": [3.3, 5.1, 6.3], "optB88-vdW": [4.4, 6.0, 7.1], "RPBE": [5.3, 6.7, 7.7], "range": [2.0, 1.6, 1.4], "range_without_RPBE": [1.1, 0.9, 0.8]}}}, "in_rev-vdW-DF2": {"apart": {"CH3CH*": "C to 4 Rh; H to 2 Rh", "CH2CH*": "C to 2 Rh (×2); H to 1 Rh", "H*": "H to 2 Rh"}, "along_the_path": {"before": {"eV_against_the_top_on_the_structures_mesh": -0.49, "parting_C3–H5_Å": 1.1, "bonded": "C to 4 Rh; H to 2 Rh"}, "top": {"eV_against_the_top_on_the_structures_mesh": 0.0, "parting_C3–H5_Å": 1.51, "bonded": "C to 2 Rh; C to 1 Rh; H to 1 Rh"}, "after": {"eV_against_the_top_on_the_structures_mesh": -0.46, "parting_C3–H5_Å": 2.7, "bonded": "C to 2 Rh; C to 1 Rh; H to 2 Rh"}}, "at_the_top": {"bonds_to_the_slab_Å": {"C1–Rh(s)": [2.0, 2.09], "C3–Rh(s)": [2.25], "H5–Rh(s)": [1.72]}, "own_bonds_Å": {"C1–H2": 1.1, "C1–C3": 1.45, "C3–H4": 1.1, "C3–H6": 1.1}, "bader_charge_e": -0.17, "bader_charges_e": {"C1": -0.23, "H2": 0.04, "C3": -0.08, "H4": 0.07, "H5": -0.03, "H6": 0.06}, "work_function_eV": {"clean": 5.37, "with_it": 4.91}, "d_band_centre_of_the_bonded_atoms_when_clean_eV": -1.69, "largest_move_of_a_slab_atom_Å": 0.22, "wavenumbers_cm-1": "769i 91 197 315 390 432 514 725 881 963 1061 1129 1151 1401 1505 2912 2971 3046", "structure_Å": "C1 0.00 0.00 1.59; H2 0.04 1.01 2.04; C3 -0.79 -1.00 2.27; H4 -0.34 -1.98 2.45; H5 -1.76 -1.70 1.34; H6 -1.46 -0.67 3.07; Rh(s) -1.51 -0.43 0.21; Rh(s) 1.26 -0.44 0.09"}}, "run_times": ["a search for a fragment's poses with the learned potential PET-MAD (86 atoms): 167 s on 16 vCPUs (AMD EPYC).", "a search for a step's saddles with the learned potential PET-MAD (86 atoms): 1,072 s on 16 vCPUs (AMD EPYC).", "rev-vdW-DF2 search for a saddle and its ends in our DFT code, with the learned potential PET-MAD choosing the steps (86 atoms): 1,274 s on 16 vCPUs (Intel Xeon).", "rev-vdW-DF2 relaxation of a slab in our DFT code (80 atoms): 67 s on 16 vCPUs (Intel Xeon).", "rev-vdW-DF2 single point on a slab in our DFT code, with a search for lower electronic states, 3 runs (80 to 86 atoms): 36 to 1,106 s each on 16 vCPUs (AMD EPYC, Intel Xeon).", "r²SCAN+rVV10 single point on a slab in our DFT code, with a search for lower electronic states, 2 runs (80 to 86 atoms): 157 to 199 s each on 16 vCPUs (AMD EPYC).", "optB88-vdW single point on a slab in our DFT code, with a search for lower electronic states, 2 runs (80 to 86 atoms): 108 to 129 s each on 16 vCPUs (AMD EPYC, Intel Xeon).", "RPBE single point on a slab in our DFT code, with a search for lower electronic states, 2 runs (80 to 86 atoms): 73 to 153 s each on 16 vCPUs (AMD EPYC, Intel Xeon).", "searches for saddles and their ends with a learned potential, and not DFT (86 atoms): 17 s on one shared H100.", "rev-vdW-DF2 force constants of an adsorbate by finite differences in our DFT code (86 atoms): 809 s on 16 vCPUs (AMD EPYC)."]}